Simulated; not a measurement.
{"material": "I4/mmm MoSi₂(101) on P6₂22 TaGe₂(0001)", "family": "joints between two conductors", "design": {"substrate": "TaGe2", "film": "MoSi2", "fit": 1}, "method": "One abrupt interface between two stoichiometric slabs in vacuum, at 0 K, with the film strained to the substrate. Indices are on the axes of each space group's standard setting. Each crystal was relaxed beforehand in r²SCAN+rVV10 in VASP. The learned potential PET-MAD ranked its faces and endings, and with D3 chose the arrangement, and but for magnetic metals and some other magnets set the film's thinning and inner displacements and each slab's far face, which DFT holds as they are. r²SCAN+rVV10 in our DFT code (PAW, 480 eV, dipole correction) relaxed up to 6 Å on each side of the interface, and the same atoms of each slab alone, for up to three pairs of endings. The values are those of the pair with the highest work of separation less the cost of its two cuts, which is the potential's less what the bare slabs gain in DFT.", "check_against_measurements": {"summary": "The works were compared with published values for 30 pairs. The 6 pairs of solid elements, whose values rest on estimated surface energies, were 0.27 J/m² off (root mean square), but the 24 of a metal on a carbide, nitride or boride, mostly measured as liquid drops and then raised by 28% (the median by which the solid metals' calculated surface energies exceed their liquids' measured surface tensions), were 1.3 J/m² too high on average, and their differences hardly beat predicting none (1.15 against 1.26 J/m²). The work functions of 41 faces, nearly all of elements, were 0.31 eV off, and 0.11 eV too low on average. Works between other compounds, and the distance, are unchecked. About a fifth of the library was added after this comparison: most of its magnets, ordered alloys and semimetals, every crystal of over 24 atoms, and those with Pr, Nd or a noble gas.", "properties": {"work of separation": {"bar": "missed, with an error in a change of 1.18 J/m², against a bar of 0.45 and 1.44 for predicting no change", "least_change_taken_as_resolved": "1.45 J/m²"}, "contact potential": {"bar": "missed, with an error in a change of 0.41 eV, against a bar of 0.30 and 0.82 for predicting no change", "least_change_taken_as_resolved": "0.45 eV"}}}, "warnings": ["Nothing tests how far the two crystals would react in time, or whether this interface could be grown. Other faces, endings or oxygen contents can give very different values."], "substrate": {"formula": "TaGe2", "space_group": "P6_222", "lattice_lengths_A": [4.948, 4.948, 6.731], "face": "(0001)", "cells_in_the_ending": 1, "outer_planes_before_relaxing": "TaGe₂, TaGe₂ at 2.2 Å", "on_the_relaxed_bare_face": "each element's outermost atom lies at a depth of 0.0 Å for Ge and 0.7 Å for Ta", "bare_work_function_eV": 4.54}, "film": {"formula": "MoSi2", "space_group": "I4/mmm", "lattice_lengths_A": [3.198, 3.198, 7.817], "face": "(101)", "cells_in_the_ending": 1, "outer_planes_before_relaxing": "Si, Mo at 1.0 Å, Si at 2.0 Å, Si at 3.0 Å", "on_the_relaxed_bare_face": "each element's outermost atom lies at a depth of 0.0 Å for Si and 0.9 Å for Mo", "note": "The lattice lengths are the unstrained crystal's, and the bare levels the strained film's.", "bare_work_function_eV": 5.1}, "fit": "6 cells of MoSi₂(101) on 4 of TaGe₂(0001), with [10-1] along [1-100], in 84.8 Å² and 144 atoms; the film is strained by +3.1% and +1.5% in the plane and −0.9% along its normal", "values": {"work_of_separation_J_per_m2": 2.92, "shortest_distance_across_A": 2.31, "contact_potential_eV": 0.56}, "standard_errors": {}, "definitions": {"work_of_separation_J_per_m2": "The energy to part the interface into two relaxed slabs, with the film still strained.", "shortest_distance_across_A": "The shortest distance between an atom of the substrate and one of the film.", "contact_potential_eV": "The film's work function less the substrate's, on the bare faces that join."}, "search": ["the learned potential PET-MAD, with D3's dispersion, relaxed 32 placings, and has a work of separation of 3.07 J/m² for this one", "TaGe₂ ends, before relaxing and in one cell of its face, in TaGe₂, TaGe₂ at 2.2 Å", "MoSi₂ ends, before relaxing and in one cell of its face, in Si, Mo at 1.0 Å, Si at 2.0 Å, Si at 3.0 Å"], "other_endings": [], "bonding": "shortest distance across 2.31 Å (Si–Ge, the film's atom first); contacts within 1.17 times their covalent radii and 0.7 Å of both atoms' shortest: Si–Ge 7.1 per nm² at 2.31–2.66 Å, Si–Ta 5.9 per nm² at 2.50–2.84 Å, Mo–Ge 5.9 per nm² at 2.73–3.05 Å, Mo–Ta 2.4 per nm² at 3.15–3.21 Å", "structure": {"cell_A": [[0.0, 8.57, 0.0], [-9.896, 0.0, 0.0], [0.0, 0.0, 38.4]], "symbols": "Ta Ge Ge Ta Ge Ge Ta Ge Ge Ta Ge Ge Ta Ge Ge Ta Ge Ge Ta Ge Ge Ta Ge Ge Ta Ge Ge Ta Ge Ge Ta Ge Ge Ta Ge Ge Ta Ge Ge Ta Ge Ge Ta Ge Ge Ta Ge Ge Ta Ge Ge Ta Ge Ge Ta Ge Ge Ta Ge Ge Ta Ge Ge Ta Ge Ge Ta Ge Ge Ta Ge Ge Si Mo Si Si Mo Si Si Mo Si Si Mo Si Si Mo Si Si Mo Si Si Mo Si Si Mo Si Si Mo Si Si Mo Si Si Mo Si Si Mo Si Si Mo Si Si Mo Si Si Mo Si Si Mo Si Si Mo Si Si Mo Si Si Mo Si Si Mo Si Si Mo Si Si Mo Si Si Mo Si Si Mo Si", "substrate_atoms": 72, "positions_from_the_learned_potential_A": [[-3.7, 2.14, 7.65], [-6.15, 3.58, 7.4], [-1.26, 0.72, 7.4], [-6.18, 2.14, 9.74], [-3.69, 3.62, 9.73], [-3.73, 0.67, 9.73], [-4.95, 4.29, 11.96], [-2.47, 2.88, 11.96], [-4.95, 1.4, 11.96], [-3.71, 2.14, 14.19], [-6.2, 3.6, 14.21], [-1.21, 0.68, 14.22], [-6.18, 2.17, 16.46], [-3.64, 3.57, 16.42], [-3.7, 0.69, 16.41], [-4.95, 4.34, 18.53], [-2.45, 2.76, 18.96], [-4.81, 1.62, 18.63], [-6.18, 6.43, 7.65], [-8.62, 7.87, 7.4], [-3.74, 5.0, 7.4], [-8.66, 6.43, 9.74], [-6.16, 7.9, 9.73], [-6.2, 4.95, 9.73], [-7.42, 8.57, 11.96], [-4.95, 7.17, 11.96], [-7.42, 5.69, 11.96], [-6.19, 6.43, 14.19], [-8.67, 7.85, 14.22], [-3.71, 4.97, 14.21], [-8.65, 6.46, 16.52], [-6.06, 7.88, 16.42], [-6.24, 5.04, 16.44], [-7.26, 0.18, 18.54], [-4.77, 7.11, 19.07], [-7.16, 6.14, 18.74], [-8.65, 2.14, 7.65], [-1.2, 3.58, 7.4], [-6.21, 0.72, 7.4], [-1.24, 2.14, 9.74], [-8.64, 3.62, 9.73], [-8.68, 0.67, 9.73], [0.0, 4.29, 11.96], [-7.42, 2.88, 11.96], [0.0, 1.4, 11.96], [-8.66, 2.15, 14.21], [-1.24, 3.56, 14.19], [-6.18, 0.71, 14.22], [-1.26, 2.15, 16.43], [-8.55, 3.58, 16.52], [-8.66, 0.72, 16.43], [-0.09, 4.11, 18.61], [-7.38, 2.94, 19.16], [-0.01, 1.33, 18.59], [-1.23, 6.43, 7.65], [-3.67, 7.87, 7.4], [-8.69, 5.0, 7.4], [-3.71, 6.43, 9.74], [-1.22, 7.9, 9.73], [-1.25, 4.95, 9.73], [-2.47, 8.57, 11.96], [0.0, 7.17, 11.96], [-2.47, 5.69, 11.96], [-1.23, 6.42, 14.19], [-3.71, 7.87, 14.18], [-8.64, 4.98, 14.26], [-3.7, 6.44, 16.39], [-1.14, 7.81, 16.45], [-1.23, 4.96, 16.4], [-2.45, 8.45, 18.58], [-0.12, 6.93, 18.96], [-2.45, 5.61, 18.57], [-3.74, 6.56, 31.0], [-3.74, 4.06, 30.2], [-5.39, 5.83, 29.3], [-5.4, 3.41, 28.34], [-3.75, 5.22, 27.32], [-5.4, 7.04, 26.36], [-5.39, 4.62, 25.4], [-3.75, 6.44, 24.42], [-3.75, 3.97, 23.42], [-5.39, 5.86, 22.5], [-2.06, 3.37, 21.58], [-3.77, 5.14, 20.69], [-5.39, 2.27, 31.0], [-5.39, 8.34, 30.2], [-7.04, 1.54, 29.3], [-7.04, 7.69, 28.34], [-5.4, 0.93, 27.32], [-7.04, 2.75, 26.36], [-7.04, 0.33, 25.41], [-5.4, 2.15, 24.42], [-5.41, 8.26, 23.41], [-7.05, 1.57, 22.51], [-3.77, 7.65, 21.54], [-5.5, 0.8, 20.71], [-7.04, 6.56, 31.0], [-7.04, 4.06, 30.2], [-8.69, 5.83, 29.3], [-8.69, 3.41, 28.34], [-7.05, 5.22, 27.32], [-8.69, 7.04, 26.36], [-8.69, 4.62, 25.41], [-7.04, 6.44, 24.43], [-7.03, 3.97, 23.44], [-8.68, 5.88, 22.53], [-5.41, 3.36, 21.53], [-7.02, 5.08, 20.79], [-8.69, 2.27, 31.0], [-8.69, 8.34, 30.2], [-0.45, 1.54, 29.3], [-0.45, 7.69, 28.34], [-8.7, 0.93, 27.32], [-0.45, 2.75, 26.36], [-0.45, 0.34, 25.4], [-8.69, 2.16, 24.43], [-8.69, 8.27, 23.42], [-0.41, 1.57, 22.49], [-7.07, 7.64, 21.53], [-8.64, 0.89, 20.66], [-0.45, 6.56, 31.0], [-0.45, 4.06, 30.2], [-2.1, 5.83, 29.3], [-2.1, 3.41, 28.34], [-0.45, 5.22, 27.32], [-2.1, 7.04, 26.36], [-2.1, 4.63, 25.4], [-0.45, 6.45, 24.43], [-0.44, 3.98, 23.47], [-2.12, 5.87, 22.48], [-8.67, 3.37, 21.57], [-0.41, 5.18, 20.85], [-2.1, 2.27, 31.0], [-2.1, 8.34, 30.2], [-3.74, 1.54, 29.3], [-3.75, 7.69, 28.34], [-2.1, 0.93, 27.32], [-3.75, 2.75, 26.36], [-3.75, 0.34, 25.4], [-2.1, 2.16, 24.43], [-2.11, 8.27, 23.46], [-3.77, 1.58, 22.49], [-0.45, 7.66, 21.56], [-2.11, 0.92, 20.82]], "relaxed_positions_A": [[-3.7, 2.14, 7.65], [-6.15, 3.58, 7.4], [-1.26, 0.72, 7.4], [-6.18, 2.14, 9.74], [-3.69, 3.62, 9.73], [-3.73, 0.67, 9.73], [-4.95, 4.29, 11.96], [-2.47, 2.88, 11.96], [-4.95, 1.4, 11.96], [-3.7, 2.13, 14.19], [-6.21, 3.59, 14.22], [-1.2, 0.68, 14.22], [-6.17, 2.17, 16.47], [-3.64, 3.57, 16.43], [-3.7, 0.69, 16.44], [-4.93, 4.3, 18.57], [-2.46, 2.82, 18.99], [-4.78, 1.56, 18.62], [-6.18, 6.43, 7.65], [-8.62, 7.87, 7.4], [-3.74, 5.0, 7.4], [-8.66, 6.43, 9.74], [-6.16, 7.9, 9.73], [-6.2, 4.95, 9.73], [-7.42, 8.57, 11.96], [-4.95, 7.17, 11.96], [-7.42, 5.69, 11.96], [-6.19, 6.43, 14.21], [-8.66, 7.86, 14.25], [-3.69, 4.96, 14.22], [-8.64, 6.47, 16.57], [-6.06, 7.9, 16.46], [-6.22, 5.0, 16.46], [-7.26, 0.13, 18.61], [-4.78, 7.11, 19.02], [-7.13, 6.1, 18.78], [-8.65, 2.14, 7.65], [-1.2, 3.58, 7.4], [-6.21, 0.72, 7.4], [-1.24, 2.14, 9.74], [-8.64, 3.62, 9.73], [-8.68, 0.67, 9.73], [0.0, 4.29, 11.96], [-7.42, 2.88, 11.96], [0.0, 1.4, 11.96], [-8.66, 2.16, 14.24], [-1.24, 3.58, 14.21], [-6.17, 0.69, 14.24], [-1.26, 2.14, 16.44], [-8.54, 3.62, 16.54], [-8.68, 0.72, 16.5], [-0.06, 4.12, 18.65], [-7.32, 2.86, 19.24], [-0.02, 1.43, 18.66], [-1.23, 6.43, 7.65], [-3.67, 7.87, 7.4], [-8.69, 5.0, 7.4], [-3.71, 6.43, 9.74], [-1.22, 7.9, 9.73], [-1.25, 4.95, 9.73], [-2.47, 8.57, 11.96], [0.0, 7.17, 11.96], [-2.47, 5.69, 11.96], [-1.24, 6.42, 14.21], [-3.73, 7.87, 14.2], [-8.64, 4.99, 14.28], [-3.71, 6.44, 16.42], [-1.14, 7.84, 16.44], [-1.27, 4.94, 16.44], [-2.43, 8.43, 18.6], [-0.07, 6.97, 19.0], [-2.43, 5.67, 18.62], [-3.78, 6.6, 31.08], [-3.78, 4.1, 30.27], [-5.43, 5.88, 29.37], [-5.43, 3.45, 28.42], [-3.78, 5.26, 27.39], [-5.43, 7.08, 26.43], [-5.43, 4.65, 25.47], [-3.78, 6.48, 24.49], [-3.77, 4.0, 23.49], [-5.41, 5.86, 22.55], [-2.1, 3.38, 21.63], [-3.79, 5.15, 20.74], [-5.43, 2.32, 31.08], [-5.43, 8.39, 30.27], [-7.08, 1.59, 29.37], [-7.08, 7.74, 28.42], [-5.43, 0.98, 27.39], [-7.08, 2.8, 26.43], [-7.08, 0.36, 25.47], [-5.43, 2.18, 24.49], [-5.43, 8.28, 23.48], [-7.09, 1.57, 22.58], [-3.8, 7.66, 21.58], [-5.54, 0.83, 20.75], [-7.08, 6.6, 31.08], [-7.08, 4.1, 30.27], [-8.73, 5.88, 29.37], [-8.73, 3.45, 28.42], [-7.08, 5.26, 27.39], [-8.73, 7.08, 26.43], [-8.73, 4.65, 25.48], [-7.08, 6.47, 24.5], [-7.07, 4.0, 23.51], [-8.73, 5.87, 22.59], [-5.45, 3.36, 21.59], [-7.07, 5.06, 20.84], [-8.73, 2.32, 31.08], [-8.73, 8.39, 30.27], [-0.48, 1.59, 29.37], [-0.48, 7.74, 28.42], [-8.73, 0.98, 27.39], [-0.48, 2.8, 26.43], [-0.48, 0.37, 25.47], [-8.73, 2.18, 24.5], [-8.73, 8.29, 23.48], [-0.46, 1.57, 22.54], [-7.11, 7.64, 21.56], [-8.69, 0.9, 20.7], [-0.48, 6.6, 31.08], [-0.48, 4.1, 30.27], [-2.13, 5.88, 29.37], [-2.13, 3.45, 28.42], [-0.48, 5.26, 27.39], [-2.13, 7.08, 26.43], [-2.13, 4.66, 25.47], [-0.48, 6.48, 24.5], [-0.48, 4.0, 23.52], [-2.15, 5.87, 22.52], [-8.71, 3.37, 21.63], [-0.44, 5.2, 20.87], [-2.13, 2.32, 31.08], [-2.13, 8.39, 30.27], [-3.78, 1.59, 29.37], [-3.78, 7.74, 28.42], [-2.13, 0.98, 27.39], [-3.78, 2.8, 26.43], [-3.78, 0.37, 25.47], [-2.13, 2.19, 24.49], [-2.14, 8.3, 23.51], [-3.8, 1.57, 22.54], [-0.5, 7.67, 21.6], [-2.14, 0.93, 20.84]], "largest_force_eV_per_A": 0.049}, "run_times": ["structure search with the learned potential PET-MAD and D3 (144 atoms): 223 s on 16 vCPUs (AMD EPYC).", "r²SCAN+rVV10 relaxation of a slab in our DFT code, 3 runs (72 to 144 atoms): 66 to 287 s each on 16 vCPUs (AMD EPYC).", "r²SCAN+rVV10 single point of a slab in our DFT code, 3 runs (72 to 144 atoms): 57 to 329 s each on 16 vCPUs (AMD EPYC)."]}